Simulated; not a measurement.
{"formula": "TiTaSnC", "space_group": "P-6m2", "property": "electric field gradients and quadrupole couplings", "method": {"name": "r²SCAN", "program": "dft", "known_error": "In our tests on 74 crystals, 83 quadrupole couplings of various elements lay typically 10% from the measured ones, and within 25% four times in five, though small ones can be far off."}, "notes": ["The gradients are for atoms at rest. Vzz is the tensor's principal value of largest size. A coupling is the size of eQVzz/h, for the isotope's tabulated quadrupole moment Q (Stone, IAEA, INDC(NDS)-0833, 2021). A site's number counts its element's sites in the structure's order.", "Spin–orbit coupling is left out, which can move the gradients at and beside Ta and Sn. In our tests it moved some heavy elements' by next to nothing, and Bi's in Bi₂Se₃ by over half.", "The remaining notes are on the crystal's structure and ground state.", "r²SCAN puts grey tin, the reference for Sn, about 0.1 eV per atom too far below white tin, the metal (against the real difference in Mehl et al., arXiv:2010.07168). So a metal's formation energy can be about 0.1 eV too high for each Sn atom, as our fit to measured intermetallics also finds, with a wide scatter. That changes its energy above the hull only where elemental Sn is a competing phase."], "caution": "Some of these results are doubtful; see the notes after them.", "values": {"sites": {"Ti": {"Vzz_1e21_V_per_m2": 1.6, "asymmetry": 0.0, "Vzz_axis": "along c", "isotope": "49Ti", "quadrupole_coupling_size_MHz": 9.57, "highest_NQR_line_MHz": 2.05}, "Ta": {"Vzz_1e21_V_per_m2": 8.92, "asymmetry": 0.0, "isotope": "181Ta", "quadrupole_coupling_size_MHz": 684, "highest_NQR_line_MHz": 147}, "Sn1": {"Vzz_1e21_V_per_m2": -23.0, "asymmetry": 0.0}, "Sn2": {"Vzz_1e21_V_per_m2": -28.6, "asymmetry": 0.0}, "C": {"Vzz_1e21_V_per_m2": 0.16, "asymmetry": 0.0}}}, "structure": {"cell": {"a": 3.168, "c": 13.929}, "sites": [["Ti", "2g", 0, 0, 0.3342], ["Ta", "2h", "1/3", "2/3", 0.167], ["Sn", "1a", 0, 0, 0], ["Sn", "1d", "1/3", "2/3", 0.5], ["C", "2i", "2/3", "1/3", 0.2548]], "relaxed_in": "r²SCAN", "starting_structure": "a calculated one from the Open Quantum Materials Database"}, "ground_state": {"method": "r²SCAN", "program": "dft", "energy_above_hull_meV_per_atom": 58, "magnetic_order": "none"}, "notes_on_the_results": {"notes": ["At Ta, Sn1, Sn2 and C, a coarser mesh of k-points may change the gradient by up to a quarter, or by 0.04 × 10²¹ V/m² where it is small."]}, "run_times": {"this_property": ["r²SCAN single point with electric field gradients (8 atoms, 4,056 k-points): 21 s on 16 vCPUs (Intel Xeon).", "r²SCAN single point with electric field gradients (8 atoms, 2,000 k-points): 44 s on 4 vCPUs (Intel Xeon).", "Together these used 8.5 vCPU-minutes."]}}